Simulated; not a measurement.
{"material": "HfPt₃ on GaP(001)", "family": "metallic compounds on III–V and II–VI semiconductors", "design": {"semiconductor": "GaP", "face": "(001)", "contact": "HfPt3"}, "name": "HfPt₃ on GaP(001)", "semiconductor": "GaP", "semiconductor_face": "(001)", "contact": "HfPt3", "contact_structure": "relaxed from COD 1523507", "contact_space_group": "P6_3/mmc", "spin": "none, so any magnetic order is left out", "terminating_element": null, "segregated_element": null, "method": "Periodic cells of alternating semiconductor and contact, each with two interfaces and its own orientation of the contact, which takes the strain. The learned potential PET-MAD chose each cell's endings and arrangement. Our DFT code then relaxed all but the semiconductor's middle in r²SCAN (PAW, 480 eV). A barrier joins r²SCAN's Fermi level to the bulk's HSE06 band edges through the electrostatic potential in that middle, with spin–orbit coupling in the valence edge. It and the interface energy are means of the cell's two interfaces. The interface energy is against the bulk semiconductor and the strained contact, whose strain energy is the learned potential's, at the chemical potentials given, and against the pure element for any added atoms. A relaxation has settled once its forces are under 0.12 eV/Å and the next step promises under 0.03 eV, or once they are under 0.35 eV/Å and two steps have gained under 0.03 eV.", "check_against_measurements": {"summary": "This method failed its comparison with measurements on such contacts. Against 47 published barriers of cleanly laid contacts on III–V crystals, nearly all pure metals and two on an antimony-covered face, it was 0.30 eV off (root mean square), and 0.19 eV too low on average. The difference between two contacts on one crystal was 0.22 eV off, which is worse than the 0.17 eV of predicting none, though the difference between two semiconductors under one metal did beat that. These compounds, the ordered alloys and interface energies are unchecked. So these values are this method's, and aren't known to be a real contact's.", "properties": {}}, "notes": ["with one cell, the barrier is that of the arrangement found, and another search could give a different one", "every interface is clean and at 0 K; the search lets the outer 3 to 4 Å of each crystal mix, which for a reactive metal can take up most or all of the contact, as that may be only 11 Å thick", "the search is short and can miss the lowest arrangement, and the barriers have no image lowering or band bending", "the k-mesh is shifted to leave out the zone's centre, so states at a band's very edge aren't sampled; a negative barrier means that the Fermi level lies in the band, and its size is rough", "VASP supplied the band edges' small steps from the k-mesh to the true extrema, and the spin–orbit shift"], "electron_barrier_eV": 1.26, "hole_barrier_eV": 0.98, "hse06_band_gap_eV": 2.23, "interface_energy_J_per_m2": 1.22, "values_are": "means over the cells", "cells_without_a_result": 0, "barrier_standard_error_eV": 0.14, "barrier_standard_error_is": "from the 0.14 eV by which such a contact's cells usually scatter", "chemical_potentials_against_the_elements_eV": {"Ga": -0.53, "P": -0.53, "Hf": -2.3, "Pt": -0.77}, "cells": [{"contact_face": "(10-11)", "contact_strains_percent": [4.0, -3.8], "area_angstrom2": 118.8, "formula": "Ga64Hf26P64Pt86", "electron_barrier_eV": 1.26, "hole_barrier_eV": 0.98, "interface_energy_J_per_m2": 1.22, "rough_electron_barriers_at_the_semiconductors_upper_and_lower_faces_from_the_field_in_its_middle_eV": [1.38, 1.13], "k_mesh": [6, 2, 1], "largest_force_eV_per_angstrom": 0.044, "relaxation_settled": true, "thickest_mixed_layer_angstrom": 0.0, "contact_atoms": 112, "contact_atoms_over_3.6_angstrom_from_the_semiconductors": 76, "structure_from_the_learned_potential": {"lattice_angstrom": [[3.854, 3.854, 0.0], [-15.415, 15.415, 0.0], [1.472, -3.078, 37.111]], "species": ["Pt", "Hf", "Hf", "Pt", "Pt", "Hf", "Hf", "Pt", "Pt", "Pt", "Pt", "Pt", "Pt", "Hf", "Pt", "Hf", "Pt", "Pt", "Pt", "Pt", "Pt", "Hf", "Hf", "Pt", "Pt", "Pt", "Pt", "Pt", "Pt", "Pt", "Pt", "Pt", "P", "P", "P", "P", "P", "P", "P", "P", "Ga", "Ga", "Ga", "Ga", "Ga", "Ga", "Ga", "Ga", "P", "P", "P", "P", "P", "P", "P", "P", "Ga", "Ga", "Ga", "Ga", "Ga", "Ga", "Ga", "Ga", "P", "P", "P", "P", "P", "P", "P", "P", "Ga", "Ga", "Ga", "Ga", "Ga", "Ga", "Ga", "Ga", "P", "P", "P", "P", "P", "P", "P", "P", "Ga", "Ga", "Ga", "Ga", "Ga", "Ga", "Ga", "Ga", "P", "P", "P", "P", "P", "P", "P", "P", "Ga", "Ga", "Ga", "Ga", "Ga", "Ga", "Ga", "Ga", "P", "P", "P", "P", "P", "P", "P", "P", "Ga", "Ga", "Ga", "Ga", "Ga", "Ga", "Ga", "Ga", "P", "P", "P", "P", "P", "P", "P", "P", "Ga", "Ga", "Ga", "Ga", "Ga", "Ga", "Ga", "Ga", "P", "P", "P", "P", "P", "P", "P", "P", "Ga", "Ga", "Ga", "Ga", "Ga", "Ga", "Ga", "Ga", "Pt", "Pt", "Pt", "Pt", "Pt", "Pt", "Pt", "Pt", "Pt", "Pt", "Pt", "Pt", "Hf", "Hf", "Pt", "Pt", "Hf", "Hf", "Pt", "Pt", "Pt", "Pt", "Hf", "Pt", "Pt", "Hf", "Pt", "Pt", "Pt", "Hf", "Hf", "Pt", "Pt", "Pt", "Pt", "Pt", "Hf", "Hf", "Pt", "Pt", "Pt", "Pt", "Pt", "Pt", "Pt", "Pt", "Pt", "Pt", "Pt", "Pt", "Hf", "Hf", "Pt", "Pt", "Pt", "Pt", "Pt", "Pt", "Hf", "Hf", "Hf", "Hf", "Pt", "Pt", "Pt", "Pt", "Pt", "Pt", "Hf", "Hf", "Pt", "Pt", "Pt", "Pt", "Pt", "Pt", "Pt", "Pt", "Pt", "Pt"], "cartesian_positions_angstrom": [[-2.058, 7.67, -14.633], [-3.957, 5.685, -14.509], [-9.801, 15.298, -14.252], [-11.776, 13.359, -14.318], [-10.703, 18.065, -14.192], [-0.006, 5.539, -14.217], [-9.564, 11.274, -14.096], [-4.767, 8.463, -14.201], [-2.844, 10.379, -14.142], [-1.971, 3.647, -14.185], [-7.654, 13.251, -14.068], [-12.556, 16.097, -14.027], [2.021, 3.451, -13.795], [0.088, 1.594, -13.782], [-7.471, 9.273, -13.765], [-5.582, 11.221, -13.75], [-2.122, 5.847, -12.482], [-9.702, 13.335, -12.291], [1.7, 5.723, -12.12], [-7.953, 15.445, -11.916], [-4.833, 6.672, -12.078], [-2.824, 8.496, -12.108], [-13.262, 14.186, -11.958], [-7.706, 11.427, -11.787], [-5.8, 13.373, -11.957], [-0.378, 3.884, -11.675], [-0.183, 7.755, -11.64], [-5.551, 9.365, -11.677], [-7.547, 7.588, -11.598], [-10.969, 15.553, -11.518], [-13.536, 17.074, -11.594], [3.547, 3.828, -11.462], [-7.803, 13.485, -10.544], [-11.359, 13.412, -10.357], [-7.734, 9.584, -10.32], [-0.079, 5.802, -10.348], [-0.046, 2.018, -10.3], [-3.935, 5.68, -10.184], [-11.379, 17.371, -10.161], [-3.85, 9.766, -10.017], [-1.945, 5.795, -8.893], [-9.718, 9.634, -8.964], [1.832, 5.796, -8.897], [-13.451, 17.34, -8.868], [-9.534, 13.448, -8.851], [-13.295, 13.495, -8.818], [-5.839, 9.634, -8.787], [-5.743, 5.738, -8.711], [-9.626, 11.526, -7.518], [1.932, 3.865, -7.531], [-9.582, 15.396, -7.511], [-1.935, 3.862, -7.522], [-5.844, 11.602, -7.516], [-13.44, 15.426, -7.488], [-5.806, 7.709, -7.445], [-1.944, 7.654, -7.435], [-7.756, 7.711, -6.129], [-7.724, 11.559, -6.121], [-3.839, 3.849, -6.12], [-3.869, 7.708, -6.095], [3.861, 3.855, -6.144], [0.002, 3.852, -6.146], [-11.537, 11.56, -6.123], [-11.526, 15.425, -6.125], [-7.708, 9.634, -4.769], [-7.708, 13.488, -4.769], [-3.854, 5.781, -4.769], [-3.854, 9.634, -4.769], [0.0, 1.927, -4.769], [0.0, 5.781, -4.769], [-11.561, 13.488, -4.769], [-11.561, 17.342, -4.769], [-5.781, 5.781, -3.406], [-5.781, 9.634, -3.406], [-1.927, 1.927, -3.406], [-1.927, 5.781, -3.406], [-9.634, 17.342, -3.406], [1.927, 1.927, -3.406], [-9.634, 9.634, -3.406], [-9.634, 13.488, -3.406], [-5.781, 7.708, -2.044], [-5.781, 11.561, -2.044], [-1.927, 3.854, -2.044], [-1.927, 7.708, -2.044], [-13.488, 15.415, -2.044], [1.927, 3.854, -2.044], [-9.634, 11.561, -2.044], [-9.634, 15.415, -2.044], [-3.854, 3.854, -0.681], [-3.854, 7.708, -0.681], [3.854, 3.854, -0.681], [0.0, 3.854, -0.681], [-11.561, 11.561, -0.681], [-11.561, 15.415, -0.681], [-3.854, 11.561, -0.681], [-7.708, 11.561, -0.681], [-3.854, 5.781, 0.681], [-3.854, 9.634, 0.681], [0.0, 1.927, 0.681], [0.0, 5.781, 0.681], [-11.561, 13.488, 0.681], [-11.561, 17.342, 0.681], [-7.708, 9.634, 0.681], [-7.708, 13.488, 0.681], [-1.927, 1.927, 2.044], [-1.927, 5.781, 2.044], [-9.634, 17.342, 2.044], [1.927, 1.927, 2.044], [-9.634, 9.634, 2.044], [-9.634, 13.488, 2.044], [-5.781, 5.781, 2.044], [-5.781, 9.634, 2.044], [-1.927, 3.854, 3.406], [-1.927, 7.708, 3.406], [-13.488, 15.415, 3.406], [1.927, 3.854, 3.406], [-9.634, 11.561, 3.406], [-9.634, 15.415, 3.406], [-5.781, 7.708, 3.406], [-5.781, 11.561, 3.406], [3.854, 3.854, 4.769], [0.0, 3.854, 4.769], [-11.561, 11.561, 4.769], [-11.561, 15.415, 4.769], [-3.854, 11.561, 4.769], [-7.708, 11.561, 4.769], [0.0, 7.708, 4.769], [-3.854, 7.708, 4.769], [-0.04, 1.913, 6.125], [-0.027, 5.783, 6.127], [-11.558, 13.487, 6.148], [-11.559, 17.338, 6.166], [-7.698, 9.643, 6.116], [-7.705, 13.492, 6.147], [-3.843, 5.78, 6.092], [-3.823, 9.632, 6.133], [-5.772, 9.662, 7.458], [-9.605, 9.68, 7.487], [-13.538, 17.308, 7.478], [1.889, 5.781, 7.491], [-1.962, 5.84, 7.488], [-1.867, 9.556, 7.482], [-9.636, 13.503, 7.532], [-9.612, 17.303, 7.556], [-5.642, 7.687, 8.753], [-2.048, 3.896, 8.81], [-5.759, 11.608, 8.843], [1.73, 3.826, 8.845], [-9.611, 11.577, 8.905], [-13.471, 15.411, 8.899], [-9.536, 15.381, 8.954], [-1.848, 7.689, 8.943], [-3.72, 11.124, 9.927], [-11.687, 19.098, 10.02], [-0.258, 4.296, 10.201], [-7.699, 11.755, 10.28], [-11.437, 15.498, 10.373], [-3.8, 7.704, 10.337], [-11.415, 11.467, 10.508], [-3.727, 3.792, 10.524], [-13.485, 15.547, 11.834], [-6.0, 7.892, 11.864], [-4.069, 9.741, 11.876], [-11.521, 17.516, 11.893], [-11.379, 13.476, 12.142], [-3.822, 5.804, 12.085], [-0.739, 0.98, 12.189], [-6.748, 10.548, 12.231], [-7.544, 13.328, 12.24], [-1.895, 7.732, 12.161], [-9.495, 15.432, 12.256], [0.266, 5.663, 12.212], [1.206, 2.88, 12.295], [-4.893, 12.548, 12.354], [-1.638, 3.674, 12.383], [-9.457, 11.42, 12.531], [-5.97, 6.008, 13.892], [-11.676, 15.63, 13.983], [-4.096, 7.976, 13.991], [-13.622, 13.752, 14.033], [-3.815, 3.897, 14.218], [-9.581, 13.571, 14.352], [-1.968, 5.902, 14.193], [-6.814, 8.761, 14.408], [1.012, 1.072, 14.376], [-11.576, 11.696, 14.354], [-4.887, 10.698, 14.4], [2.923, 3.017, 14.396], [0.196, 3.814, 14.664], [-7.632, 11.524, 14.647], [-1.804, 1.935, 14.572], [-9.536, 9.558, 14.785], [-4.127, 6.102, 16.078], [-9.881, 15.744, 16.18], [-2.18, 8.056, 16.08], [-11.775, 13.832, 16.177], [-14.538, 14.655, 16.534], [-4.951, 8.863, 16.532], [-0.132, 6.004, 16.406], [-9.748, 11.765, 16.536], [-12.607, 16.58, 16.522], [-6.876, 6.932, 16.524], [-2.048, 4.074, 16.4], [-7.825, 13.691, 16.541], [1.944, 3.93, 16.84], [-7.712, 9.69, 16.907], [0.035, 2.015, 16.816], [-5.775, 11.635, 16.919], [-4.24, 4.333, 18.209], [-10.01, 13.939, 18.326], [-2.304, 6.253, 18.242], [-11.911, 11.989, 18.363], [-12.751, 14.762, 18.665], [-3.119, 8.999, 18.653], [-0.242, 4.19, 18.59], [-9.865, 9.953, 18.737], [-10.82, 16.685, 18.674], [-5.045, 7.068, 18.653], [-2.178, 2.273, 18.583], [-7.943, 11.876, 18.73], [1.828, 2.118, 18.973], [-7.815, 7.905, 19.057], [-0.077, 0.171, 19.019], [-5.87, 9.815, 19.09], [-0.496, 6.372, 20.397], [-10.132, 12.093, 20.582], [-2.408, 4.455, 20.394], [-8.18, 14.034, 20.536], [-10.987, 14.853, 20.824], [-5.136, 5.264, 20.78], [-0.362, 2.376, 20.751], [-6.134, 12.011, 20.928], [-12.885, 12.94, 20.827], [-3.216, 7.206, 20.796], [1.579, 4.295, 20.766], [-8.064, 10.093, 20.936], [-13.717, 15.697, 21.152], [-4.044, 9.918, 21.191], [-11.761, 17.639, 21.141], [-5.956, 8.022, 21.195]]}, "structure_relaxed_in_r2scan": {"lattice_angstrom": [[3.854, 3.854, 0.0], [-15.415, 15.415, 0.0], [1.485, -3.1, 37.071]], "species": ["Pt", "Hf", "Hf", "Pt", "Pt", "Hf", "Hf", "Pt", "Pt", "Pt", "Pt", "Pt", "Pt", "Hf", "Pt", "Hf", "Pt", "Pt", "Pt", "Pt", "Pt", "Hf", "Hf", "Pt", "Pt", "Pt", "Pt", "Pt", "Pt", "Pt", "Pt", "Pt", "P", "P", "P", "P", "P", "P", "P", "P", "Ga", "Ga", "Ga", "Ga", "Ga", "Ga", "Ga", "Ga", "P", "P", "P", "P", "P", "P", "P", "P", "Ga", "Ga", "Ga", "Ga", "Ga", "Ga", "Ga", "Ga", "P", "P", "P", "P", "P", "P", "P", "P", "Ga", "Ga", "Ga", "Ga", "Ga", "Ga", "Ga", "Ga", "P", "P", "P", "P", "P", "P", "P", "P", "Ga", "Ga", "Ga", "Ga", "Ga", "Ga", "Ga", "Ga", "P", "P", "P", "P", "P", "P", "P", "P", "Ga", "Ga", "Ga", "Ga", "Ga", "Ga", "Ga", "Ga", "P", "P", "P", "P", "P", "P", "P", "P", "Ga", "Ga", "Ga", "Ga", "Ga", "Ga", "Ga", "Ga", "P", "P", "P", "P", "P", "P", "P", "P", "Ga", "Ga", "Ga", "Ga", "Ga", "Ga", "Ga", "Ga", "P", "P", "P", "P", "P", "P", "P", "P", "Ga", "Ga", "Ga", "Ga", "Ga", "Ga", "Ga", "Ga", "Pt", "Pt", "Pt", "Pt", "Pt", "Pt", "Pt", "Pt", "Pt", "Pt", "Pt", "Pt", "Hf", "Hf", "Pt", "Pt", "Hf", "Hf", "Pt", "Pt", "Pt", "Pt", "Hf", "Pt", "Pt", "Hf", "Pt", "Pt", "Pt", "Hf", "Hf", "Pt", "Pt", "Pt", "Pt", "Pt", "Hf", "Hf", "Pt", "Pt", "Pt", "Pt", "Pt", "Pt", "Pt", "Pt", "Pt", "Pt", "Pt", "Pt", "Hf", "Hf", "Pt", "Pt", "Pt", "Pt", "Pt", "Pt", "Hf", "Hf", "Hf", "Hf", "Pt", "Pt", "Pt", "Pt", "Pt", "Pt", "Hf", "Hf", "Pt", "Pt", "Pt", "Pt", "Pt", "Pt", "Pt", "Pt", "Pt", "Pt"], "cartesian_positions_angstrom": [[-2.055, 7.666, -14.623], [-3.954, 5.661, -14.484], [-9.776, 15.291, -14.249], [-11.748, 13.353, -14.297], [-10.692, 18.047, -14.183], [-0.009, 5.566, -14.202], [-9.537, 11.279, -14.07], [-4.745, 8.438, -14.213], [-2.843, 10.385, -14.141], [-1.93, 3.656, -14.196], [-7.654, 13.267, -14.038], [-12.538, 16.089, -14.02], [2.025, 3.456, -13.788], [0.088, 1.595, -13.77], [-7.45, 9.276, -13.778], [-5.566, 11.239, -13.744], [-2.16, 5.831, -12.468], [-9.71, 13.347, -12.267], [1.692, 5.753, -12.158], [-7.898, 15.392, -11.949], [-4.83, 6.667, -12.056], [-2.856, 8.507, -12.103], [-13.293, 14.234, -11.947], [-7.689, 11.428, -11.765], [-5.779, 13.374, -11.963], [-0.406, 3.913, -11.69], [-0.243, 7.758, -11.625], [-5.567, 9.373, -11.757], [-7.546, 7.581, -11.598], [-10.984, 15.581, -11.522], [-13.526, 17.068, -11.61], [3.487, 3.864, -11.405], [-7.781, 13.459, -10.508], [-11.376, 13.385, -10.404], [-7.701, 9.579, -10.294], [-0.072, 5.802, -10.328], [-0.04, 2.048, -10.298], [-3.938, 5.677, -10.166], [-11.405, 17.39, -10.152], [-3.874, 9.731, -10.028], [-1.943, 5.794, -8.892], [-9.697, 9.619, -8.966], [1.828, 5.816, -8.886], [-13.488, 17.356, -8.871], [-9.56, 13.444, -8.883], [-13.326, 13.495, -8.838], [-5.84, 9.629, -8.767], [-5.757, 5.749, -8.724], [-9.629, 11.524, -7.539], [1.936, 3.877, -7.524], [-9.584, 15.392, -7.536], [-1.934, 3.871, -7.506], [-5.834, 11.599, -7.507], [-13.442, 15.43, -7.503], [-5.807, 7.706, -7.438], [-1.947, 7.663, -7.439], [-7.75, 7.71, -6.128], [-7.729, 11.559, -6.13], [-3.85, 3.85, -6.122], [-3.868, 7.706, -6.101], [3.866, 3.855, -6.147], [0.003, 3.854, -6.145], [-11.539, 11.555, -6.139], [-11.524, 15.425, -6.139], [-7.708, 9.634, -4.769], [-7.708, 13.488, -4.769], [-3.854, 5.781, -4.769], [-3.854, 9.634, -4.769], [0.0, 1.927, -4.769], [0.0, 5.781, -4.769], [-11.561, 13.488, -4.769], [-11.561, 17.342, -4.769], [-5.781, 5.781, -3.406], [-5.781, 9.634, -3.406], [-1.927, 1.927, -3.406], [-1.927, 5.781, -3.406], [-9.634, 17.342, -3.406], [1.927, 1.927, -3.406], [-9.634, 9.634, -3.406], [-9.634, 13.488, -3.406], [-5.781, 7.708, -2.044], [-5.781, 11.561, -2.044], [-1.927, 3.854, -2.044], [-1.927, 7.708, -2.044], [-13.488, 15.415, -2.044], [1.927, 3.854, -2.044], [-9.634, 11.561, -2.044], [-9.634, 15.415, -2.044], [-3.854, 3.854, -0.681], [-3.854, 7.708, -0.681], [3.854, 3.854, -0.681], [0.0, 3.854, -0.681], [-11.561, 11.561, -0.681], [-11.561, 15.415, -0.681], [-3.854, 11.561, -0.681], [-7.708, 11.561, -0.681], [-3.854, 5.781, 0.681], [-3.854, 9.634, 0.681], [0.0, 1.927, 0.681], [0.0, 5.781, 0.681], [-11.561, 13.488, 0.681], [-11.561, 17.342, 0.681], [-7.708, 9.634, 0.681], [-7.708, 13.488, 0.681], [-1.927, 1.927, 2.044], [-1.927, 5.781, 2.044], [-9.634, 17.342, 2.044], [1.927, 1.927, 2.044], [-9.634, 9.634, 2.044], [-9.634, 13.488, 2.044], [-5.781, 5.781, 2.044], [-5.781, 9.634, 2.044], [-1.927, 3.854, 3.406], [-1.927, 7.708, 3.406], [-13.488, 15.415, 3.406], [1.927, 3.854, 3.406], [-9.634, 11.561, 3.406], [-9.634, 15.415, 3.406], [-5.781, 7.708, 3.406], [-5.781, 11.561, 3.406], [3.854, 3.854, 4.769], [0.0, 3.854, 4.769], [-11.561, 11.561, 4.769], [-11.561, 15.415, 4.769], [-3.854, 11.561, 4.769], [-7.708, 11.561, 4.769], [0.0, 7.708, 4.769], [-3.854, 7.708, 4.769], [-0.038, 1.904, 6.139], [-0.038, 5.782, 6.12], [-11.589, 13.495, 6.153], [-11.575, 17.341, 6.183], [-7.695, 9.641, 6.117], [-7.712, 13.494, 6.127], [-3.862, 5.788, 6.094], [-3.829, 9.638, 6.144], [-5.776, 9.66, 7.48], [-9.616, 9.683, 7.466], [-13.549, 17.301, 7.527], [1.872, 5.794, 7.487], [-1.975, 5.834, 7.48], [-1.879, 9.572, 7.509], [-9.647, 13.496, 7.499], [-9.638, 17.312, 7.595], [-5.653, 7.705, 8.812], [-2.083, 3.898, 8.801], [-5.784, 11.623, 8.828], [1.667, 3.835, 8.84], [-9.627, 11.58, 8.87], [-13.493, 15.417, 9.006], [-9.524, 15.365, 8.921], [-1.847, 7.688, 8.923], [-3.77, 11.099, 9.927], [-11.767, 19.105, 9.996], [-0.325, 4.282, 10.233], [-7.729, 11.719, 10.266], [-11.301, 15.483, 10.455], [-3.752, 7.71, 10.341], [-11.414, 11.481, 10.483], [-3.749, 3.774, 10.52], [-13.476, 15.6, 11.694], [-5.988, 7.871, 11.832], [-4.07, 9.732, 11.879], [-11.495, 17.552, 11.867], [-11.35, 13.456, 12.165], [-3.814, 5.797, 12.079], [-0.755, 1.057, 12.151], [-6.739, 10.54, 12.198], [-7.513, 13.314, 12.207], [-1.889, 7.72, 12.191], [-9.419, 15.422, 12.302], [0.268, 5.676, 12.224], [1.245, 2.919, 12.219], [-4.892, 12.552, 12.329], [-1.666, 3.719, 12.367], [-9.433, 11.413, 12.52], [-5.969, 6.004, 13.857], [-11.64, 15.642, 13.902], [-4.094, 7.965, 13.973], [-13.596, 13.78, 13.984], [-3.821, 3.92, 14.222], [-9.562, 13.556, 14.352], [-1.954, 5.891, 14.174], [-6.799, 8.758, 14.359], [1.048, 1.072, 14.27], [-11.54, 11.68, 14.364], [-4.879, 10.695, 14.384], [2.944, 3.043, 14.356], [0.212, 3.814, 14.619], [-7.612, 11.531, 14.611], [-1.794, 1.943, 14.534], [-9.505, 9.552, 14.779], [-4.12, 6.084, 16.072], [-9.86, 15.743, 16.167], [-2.17, 8.049, 16.071], [-11.745, 13.833, 16.158], [-14.511, 14.658, 16.479], [-4.942, 8.858, 16.501], [-0.113, 5.993, 16.386], [-9.715, 11.752, 16.535], [-12.587, 16.582, 16.461], [-6.863, 6.926, 16.493], [-2.028, 4.063, 16.378], [-7.798, 13.68, 16.535], [1.951, 3.932, 16.79], [-7.69, 9.678, 16.865], [0.066, 2.012, 16.736], [-5.755, 11.638, 16.892], [-4.228, 4.318, 18.183], [-9.986, 13.939, 18.312], [-2.288, 6.238, 18.213], [-11.884, 11.985, 18.329], [-12.724, 14.745, 18.63], [-3.106, 8.988, 18.626], [-0.22, 4.171, 18.554], [-9.83, 9.944, 18.723], [-10.797, 16.675, 18.639], [-5.028, 7.054, 18.625], [-2.15, 2.254, 18.541], [-7.91, 11.864, 18.707], [1.852, 2.104, 18.923], [-7.785, 7.893, 19.017], [-0.048, 0.156, 18.973], [-5.842, 9.803, 19.065], [-0.469, 6.341, 20.377], [-10.093, 12.069, 20.583], [-2.376, 4.432, 20.365], [-8.123, 14.005, 20.524], [-10.975, 14.843, 20.791], [-5.105, 5.237, 20.732], [-0.337, 2.359, 20.711], [-6.094, 11.987, 20.904], [-12.858, 12.918, 20.814], [-3.196, 7.191, 20.766], [1.604, 4.279, 20.719], [-8.029, 10.074, 20.915], [-13.695, 15.685, 21.099], [-4.026, 9.918, 21.159], [-11.74, 17.63, 21.094], [-5.928, 8.026, 21.159]]}}], "notes_on_the_results": {"notes": ["the chemical potentials given are in the middle of the range that the two crystals allow; the search could add or remove atoms at those, as if from a reservoir, and the interface energy includes what that gained; had the two crystals been their only source, with pure elements left over, the same cells would give about 1.6 J/m², or less if those elements reacted in turn"]}, "run_times": ["structure search with the learned potential PET-MAD (240 atoms): 1,023 s on 16 vCPUs (Intel Xeon).", "r²SCAN relaxation in our DFT code (240 atoms): 961 s on 60 vCPUs (AMD EPYC).", "r²SCAN single point in our DFT code (240 atoms): 1,692 s on 60 vCPUs (AMD EPYC)."]}